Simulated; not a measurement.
{"property": "core-level binding energies and their shifts (XPS)", "surface": "Ir(111), with a quarter layer of O in fcc hollows (2×2)", "species": "Hhfac (hexafluoroacetylacetone (enol)), adsorbed whole. 1 of its C is bonded to 1 O of the surface; 1 of its C is bonded to 1 Ir of the surface; 2 of its O are each bonded to 1 Ir of the surface. Within the slab 2 Ir–O bonds opened.", "structure_from": "r²SCAN+rVV10 in our DFT code relaxed it, after a search with a learned potential. It's the lowest structure found in which the adsorbate stays whole, and its reactions, which may lead lower, weren't searched for. In that functional it lies at -1.90 eV from the clean slab and the free adsorbate.", "series": ["Core levels after adsorption of the β-diketones on Ir(111), with a quarter layer of O in fcc hollows (2×2), changing the end groups", "Core levels after adsorption of Hhfac on metals with adsorbed O, changing the metal, with its usual cover of O"], "slab": "The slab was cut from the bulk crystal, with 4 atomic layers. The lowest 2 are held at the bulk's places. Here its cell has 64 Ir, 6 O, 5 C, 6 F and 2 H in all, on 1.02 nm², which makes 0.98 of the added species per nm².", "definition": "A binding energy is the energy that takes one electron out of that atom's core shell, with the other electrons relaxed and the nuclei held, as in the main line of an X-ray photoelectron spectrum (XPS). It counts from the Fermi level. For a shift from a gas, the clean face's work function is added. A shift is this line less the other, so that a positive one is a higher binding energy. Its initial-state part is the change in the depth of the shell's Kohn–Sham level without a hole, and its final-state part is the rest, which is negative where the hole is better screened. Satellites, multiplets and vibrations are left out.", "method": "Plane-wave PAW DFT in VASP 6.6.1, in r²SCAN, RPBE and PBEsol, all on that one structure, with a cutoff of 450 eV, real-space projectors, Gaussian smearing of 0.15 eV, a shifted 3×3 mesh, and the Coulomb kernel cut off across the vacuum. The PAW files are Ir, O, C, F and H. Each energy is the difference of two self-consistent total energies, with and without the hole (ΔSCF). The hole is spherical and has no spin, and the rest of the core is frozen. The runs have no spin. The electron goes to the Fermi level. Our own classical correction, for a charge and its mirror image with the calculated dipole, takes out the repulsion of the hole's periodic images. Charges are Bader's, from critic2, and count the hole's own. They're only a rough guide to a shift, since a hole makes its atom's basin swell, and the border between two atoms of one element moves easily. So a species' gain of Bader electrons overstates what the hole draws from the slab, most of all where its atom is bonded to the surface. A bond here is a distance within about 0.4 Å of the sum of two covalent radii.", "scale": "The calculation gives only differences, so each functional is made to match one measured line of each element, which no shift depends on: O 1s at 539.9 eV in H2O gas (as given by Ozaki et al., 2016); C 1s at 290.84 eV in CH4 gas (as given by Wang and Chong, 2025); F 1s at 694.31 eV in HF gas (as given by Beach, 1985); Ir 4f7/2 at 60.8 eV from the Fermi level in iridium (as given by the X-Ray Data Booklet).", "known_errors": "Our lab check was on faces of metals, clean and with atoms or small molecules. r²SCAN missed 19 measured shifts of the substrate's own top atoms by 0.07 eV on average, or 20% of their mean size (RPBE by 0.06 eV and PBEsol by 0.06 eV), and by 0.1 at most, and had the right sign in 15 of the 15 of 0.2 eV or more. It missed 34 binding energies by 0.20 eV on average, or 0.05% (RPBE by 0.26 eV and PBEsol by 0.27 eV), and by 0.7 at most. In a change of those from one species or surface to another it missed by 0.29 eV, or 23% of the changes' mean size. That met our own marks. It had no case like this one, with such a species on this sort of substrate, so these values' errors may be larger. On the molecules by which we chose the PAW files, r²SCAN's shifts differed on average from those of all-electron PySCF, whose whole core relaxes, by 0.03 eV for O (2%; 8 molecules; 0.05 eV in the final-state part alone), 0.05 eV for C (1%; 10 molecules; 0.03 eV in the final-state part alone) and 0.03 eV for F (3%; 8 molecules; 0.01 eV in the final-state part alone). No all-electron calculation has tested the frozen core of Ir. In tests on Al, Cu or Ru, a line moved by 0.02 eV on average and 0.07 at most with the holes twice as far apart, at the same coverage (6 holes, in PBEsol); by 0.01 eV on average and 0.02 at most with a finer k-mesh (6 holes, in PBEsol); by 0.04 eV on average and 0.14 at most with a cutoff of 600 eV and exact projectors (6 holes, in r²SCAN). At the top of a tall species the holes' distance moved one by 0.11 eV. No thicker slab of a metal was tested. No shift of a surface species from a free molecule was checked against measurements, and such a one also has the error of the face's vacuum level. The lines are for this coverage, and include the field of the species in the other cells. In three PBEsol tests outside metals, a quarter of the coverage moved a line by 0.14 to 0.37 eV, or 14 to 27% of the species' change to the vacuum level. A line also depends on its structure: bonds 0.02 Å shorter moved one molecule's Hf 4f by 0.22 eV.", "substrate": {"about": "Its own lines are of a hole in a supercell of 64 atoms of the bulk crystal, at the slab's calculated lattice. The scales' crystals have lattices of their own, so even a pure metal's line can differ a little from the one that sets its scale.", "binding_energy_eV": {"Ir 4f7/2": {"r²SCAN": 60.81, "RPBE": 60.81, "PBEsol": 60.81}}, "clean_face's_work_function_eV": {"r²SCAN": 5.71, "RPBE": 5.47, "PBEsol": 5.73}, "work_function_with_the_species_in_r²SCAN_eV": 5.73}, "lines": [{"line": "O 1s", "atom": "O1", "which_is": "O in Hhfac, bonded to H and C, and to Ir of the surface", "atoms_like_it_with_itself": 1, "bond_lengths_ang": {"H": [0.97], "C": [1.49], "surface Ir": [2.17]}, "height_over_the_clean_face's_outermost_heavy_atom_ang": 0.9, "binding_energy_eV": {"r²SCAN": 532.64, "RPBE": 532.63, "PBEsol": 532.7}, "shifts": [{"from": "free Hhfac's O bonded to H and C", "eV": {"r²SCAN": -2.08, "RPBE": -2.12, "PBEsol": -1.96}, "initial-state_part_in_r²SCAN_eV": 0.71, "final-state_part_in_r²SCAN_eV": -2.79}], "in_r²SCAN": {"bader_charge_without_and_with_the_hole_e": [-1.09, -0.76], "species'_gain_of_bader_electrons_with_the_hole": 0.58, "correction_for_the_hole's_images_already_included_eV": -0.02}}, {"line": "C 1s", "atom": "C2", "which_is": "C in Hhfac, bonded to H and 2 C, and to Ir of the surface", "atoms_like_it_with_itself": 1, "bond_lengths_ang": {"H": [1.09], "C": [1.47, 1.55], "surface Ir": [2.15]}, "height_over_the_clean_face's_outermost_heavy_atom_ang": 0.9, "binding_energy_eV": {"r²SCAN": 283.99, "RPBE": 284.04, "PBEsol": 284.14}, "shifts": [{"from": "free Hhfac's C bonded to H and 2 C", "eV": {"r²SCAN": -2.09, "RPBE": -2.07, "PBEsol": -1.93}, "initial-state_part_in_r²SCAN_eV": 0.72, "final-state_part_in_r²SCAN_eV": -2.81}], "in_r²SCAN": {"bader_charge_without_and_with_the_hole_e": [-0.1, -1.0], "species'_gain_of_bader_electrons_with_the_hole": 0.79, "correction_for_the_hole's_images_already_included_eV": -0.02}}, {"line": "F 1s", "atom": "F3", "which_is": "F in Hhfac, bonded to C", "atoms_like_it_with_itself": 6, "bond_lengths_ang": {"C": [1.35]}, "height_over_the_clean_face's_outermost_heavy_atom_ang": 2.0, "binding_energy_eV": {"r²SCAN": 686.83, "RPBE": 686.78, "PBEsol": 686.8}, "shifts": [{"from": "free Hhfac's F bonded to C (the mean of 6 such atoms, at 694.49 eV in r²SCAN, which lie from 694.41 to 694.63)", "eV": {"r²SCAN": -1.95, "RPBE": -2.01, "PBEsol": -1.91}, "initial-state_part_in_r²SCAN_eV": 0.19, "final-state_part_in_r²SCAN_eV": -2.14}], "in_r²SCAN": {"bader_charge_without_and_with_the_hole_e": [-0.66, 0.04], "species'_gain_of_bader_electrons_with_the_hole": 0.56, "correction_for_the_hole's_images_already_included_eV": -0.09}}, {"line": "O 1s", "atom": "O4", "which_is": "O in Hhfac, bonded to C, and to Ir of the surface", "atoms_like_it_with_itself": 1, "bond_lengths_ang": {"C": [1.24], "surface Ir": [2.14]}, "height_over_the_clean_face's_outermost_heavy_atom_ang": 0.9, "binding_energy_eV": {"r²SCAN": 531.32, "RPBE": 531.27, "PBEsol": 531.41}, "shifts": [{"from": "free Hhfac's O bonded to C", "eV": {"r²SCAN": -1.88, "RPBE": -1.96, "PBEsol": -1.8}, "initial-state_part_in_r²SCAN_eV": 1.3, "final-state_part_in_r²SCAN_eV": -3.18}], "in_r²SCAN": {"bader_charge_without_and_with_the_hole_e": [-1.09, -0.72], "species'_gain_of_bader_electrons_with_the_hole": 0.81, "correction_for_the_hole's_images_already_included_eV": 0.0}}, {"line": "C 1s", "atom": "C5", "which_is": "C in Hhfac, bonded to O and 2 C, and to O of the surface", "atoms_like_it_with_itself": 1, "bond_lengths_ang": {"O": [1.49], "C": [1.55, 1.55], "surface O": [1.33]}, "height_over_the_clean_face's_outermost_heavy_atom_ang": 1.3, "binding_energy_eV": {"r²SCAN": 287.54, "RPBE": 287.45, "PBEsol": 287.53}, "shifts": [{"from": "free Hhfac's C bonded to O and 2 C (the one at 294.33 eV in r²SCAN, 1.31, 1.36 and 1.52 Å from its heavy neighbours)", "eV": {"r²SCAN": -1.08, "RPBE": -1.09, "PBEsol": -1.0}, "initial-state_part_in_r²SCAN_eV": 1.13, "final-state_part_in_r²SCAN_eV": -2.21}], "in_r²SCAN": {"bader_charge_without_and_with_the_hole_e": [1.15, 0.07], "species'_gain_of_bader_electrons_with_the_hole": 1.18, "correction_for_the_hole's_images_already_included_eV": -0.04}}, {"line": "C 1s", "atom": "C6", "which_is": "C in Hhfac, bonded to O and 2 C", "atoms_like_it_with_itself": 1, "bond_lengths_ang": {"O": [1.24], "C": [1.47, 1.55]}, "height_over_the_clean_face's_outermost_heavy_atom_ang": 1.4, "binding_energy_eV": {"r²SCAN": 285.43, "RPBE": 285.31, "PBEsol": 285.47}, "shifts": [{"from": "free Hhfac's C bonded to O and 2 C (the one at 294.47 eV in r²SCAN, 1.23, 1.43 and 1.54 Å from its heavy neighbours)", "eV": {"r²SCAN": -3.33, "RPBE": -3.33, "PBEsol": -3.15}, "initial-state_part_in_r²SCAN_eV": 0.72, "final-state_part_in_r²SCAN_eV": -4.05}], "in_r²SCAN": {"bader_charge_without_and_with_the_hole_e": [0.9, -0.2], "species'_gain_of_bader_electrons_with_the_hole": 1.0, "correction_for_the_hole's_images_already_included_eV": 0.0}}, {"line": "C 1s", "atom": "C7", "which_is": "C in Hhfac, bonded to 3 F and C", "atoms_like_it_with_itself": 2, "bond_lengths_ang": {"F": [1.33, 1.34, 1.34], "C": [1.55]}, "height_over_the_clean_face's_outermost_heavy_atom_ang": 2.9, "binding_energy_eV": {"r²SCAN": 291.46, "RPBE": 291.28, "PBEsol": 291.34}, "shifts": [{"from": "free Hhfac's C bonded to 3 F and C (the one at 299.11 eV in r²SCAN, 1.34, 1.34, 1.34 and 1.52 Å from its heavy neighbours)", "eV": {"PBEsol": -1.82}, "initial-state_part_in_r²SCAN_eV": -0.04, "final-state_part_in_r²SCAN_eV": -1.9}], "in_r²SCAN": {"bader_charge_without_and_with_the_hole_e": [1.88, 0.92], "species'_gain_of_bader_electrons_with_the_hole": 0.6, "range_of_the_like_atoms'_initial-state_shifts_from_this_one_eV": [0.0, 0.15], "correction_for_the_hole's_images_already_included_eV": -0.18}}, {"line": "Ir 4f7/2", "atom": "Ir8", "which_is": "surface Ir bonded to 9 Ir, and to C of the species", "atoms_like_it_with_itself": 1, "bond_lengths_ang": {"Ir": "2.67 to 2.78", "species C": [2.15]}, "height_over_the_clean_face's_outermost_heavy_atom_ang": -1.2, "binding_energy_eV": {"r²SCAN": 60.69, "RPBE": 60.68, "PBEsol": 60.68}, "shifts": [{"from": "the substrate's own line", "eV": {"r²SCAN": -0.12, "RPBE": -0.12, "PBEsol": -0.12}, "initial-state_part_in_r²SCAN_eV": -0.25, "final-state_part_in_r²SCAN_eV": 0.13}], "in_r²SCAN": {"bader_charge_without_and_with_the_hole_e": [0.08, -0.1], "correction_for_the_hole's_images_already_included_eV": 0.0}}, {"line": "O 1s", "atom": "O9", "which_is": "surface O bonded to Ir, and to C of the species", "atoms_like_it_with_itself": 1, "bond_lengths_ang": {"Ir": [2.05], "species C": [1.33]}, "height_over_the_clean_face's_outermost_heavy_atom_ang": 0.8, "binding_energy_eV": {"r²SCAN": 530.42, "RPBE": 530.46, "PBEsol": 530.62}, "in_r²SCAN": {"bader_charge_without_and_with_the_hole_e": [-1.09, -0.7], "correction_for_the_hole's_images_already_included_eV": -0.02}}, {"line": "Ir 4f7/2", "atom": "Ir10", "which_is": "surface Ir bonded to 9 Ir, and to O of the species", "atoms_like_it_with_itself": 2, "bond_lengths_ang": {"Ir": "2.68 to 2.76", "species O": [2.14]}, "height_over_the_clean_face's_outermost_heavy_atom_ang": -1.2, "binding_energy_eV": {"r²SCAN": 60.51, "RPBE": 60.51, "PBEsol": 60.53}, "shifts": [{"from": "the substrate's own line", "eV": {"r²SCAN": -0.3, "RPBE": -0.3, "PBEsol": -0.28}, "initial-state_part_in_r²SCAN_eV": -0.32, "final-state_part_in_r²SCAN_eV": 0.02}], "in_r²SCAN": {"bader_charge_without_and_with_the_hole_e": [0.17, 0.0], "range_of_the_like_atoms'_initial-state_shifts_from_this_one_eV": [0.0, 0.26], "correction_for_the_hole's_images_already_included_eV": 0.0}}], "agreement_of_the_functionals": {"shifts_whose_sign_they_agree_on": 9, "shifts_whose_sign_they_disagree_on": 0, "their_mean_span": "0.11 eV, or 7% of the shifts' mean size"}, "clean_face's_top_atoms'_binding_energies_in_r²SCAN_eV": ["O bonded to 3 Ir, 0.0 Å deep: 530.22", "Ir bonded to O and 9 Ir, 1.2 Å deep: 60.71", "Ir bonded to 9 Ir, 1.3 Å deep: 60.08", "Ir bonded to 12 Ir, 3.4 Å deep: 60.88"], "structure": {"about": "In Å, with z along the outward normal. The atoms with lines are numbered, and the rest of the species and the slab's nearest atoms follow.", "cell_ang": [[10.844, 0.0, 0.0], [-5.422, 9.391, 0.0], [0.0, 0.0, 22.0]], "atoms": ["O1 0.00 0.00 0.00", "C2 -1.32 2.03 0.04", "F3 -4.01 2.95 1.07", "O4 -2.88 0.19 0.01", "C5 0.06 1.43 0.42", "C6 -2.49 1.26 0.49", "C7 0.27 1.33 1.95", "Ir8 -1.45 2.22 -2.10", "O9 1.11 2.07 -0.08", "Ir10 -2.77 -0.14 -2.10", "F 1.45 0.72 2.20", "F -0.68 0.58 2.53", "F 0.28 2.53 2.52", "C -3.38 1.88 1.59", "F -4.29 1.03 2.03", "F -2.66 2.32 2.63", "H -1.33 3.03 0.50", "H 0.83 -0.42 0.28", "Ir 1.28 2.21 -2.12", "Ir -0.06 -0.19 -2.16", "Ir -2.80 4.52 -2.11", "Ir -1.44 0.63 -4.29", "Ir -2.79 2.98 -4.31", "Ir -0.08 4.54 -2.17", "Ir -4.14 2.25 -2.14", "Ir -0.07 2.98 -4.30", "Ir -2.78 -1.70 -4.32", "Ir -4.13 0.63 -4.33", "Ir -4.20 -2.47 -2.09", "Ir -5.51 -0.22 -2.10", "Ir -1.39 -2.51 -2.11", "O -5.50 1.39 -0.87", "Ir 2.64 -0.15 -2.18", "Ir 1.25 -2.50 -2.10", "O -2.80 -3.28 -0.85", "Ir 3.96 2.22 -2.10", "Ir 2.65 4.51 -2.10", "O -2.77 6.11 -0.85"]}, "run_times": ["the ground state of a slab in VASP, in PBEsol and then RPBE and then r²SCAN (83 atoms): 3,016 s on 16 vCPUs (AMD EPYC).", "a core hole of a slab in VASP, in PBEsol and then RPBE and then r²SCAN, 10 runs (83 atoms): 2,022 to 3,716 s each on 16 vCPUs (AMD EPYC, Intel Xeon)."]}